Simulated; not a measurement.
{"formula": "HfTi2TaN4", "space_group": "P2/m", "property": "Bader charges", "method": {"name": "r²SCAN, with Bader's analysis of the density", "program": "our DFT code", "known_error": "In our tests on over 100 crystals, our DFT code's and VASP's mean charges of an element differed by 0.01 e in the median, and by about 0.3 e at most, in perchlorates, where our DFT code's match a calculation with all the electrons."}, "notes": ["A Bader charge is not an oxidation state: in a salt it's usually smaller, and in an alloy it also counts how the atoms share the space.", "Our own script averages the atoms' charges, and gives any maximum of the density on a bond between two like atoms of a non-metal or metalloid to those atoms.", "Electrons between the atoms, as in an electride, count as an atom's unless the density has a maximum there.", "The values leave out spin–orbit coupling."], "values": {"mean_charges_e": {"Hf": 2.08, "Ti": 1.78, "Ta": 2.0, "N": -1.91}, "mean_basin_volumes_Å3": {"Hf": 10.4, "Ti": 8.0, "Ta": 11.0, "N": 11.3}}, "structure": {"cell": {"a": 5.327, "b": 3.083, "c": 5.34, "beta": 109.56}, "sites": [["Hf", "1a", 0, 0, 0], ["Ti", "1e", 0.5, 0.5, 0], ["Ti", "1g", 0.5, 0, 0.5], ["Ta", "1f", 0, 0.5, 0.5], ["N", "2m", 0.2578, 0, 0.7498], ["N", "2n", 0.2588, 0.5, 0.2554]], "relaxed_in": "r²SCAN", "starting_structure": "a calculated one from the Alexandria database"}, "ground_state": {"method": "r²SCAN", "program": "our DFT code", "energy_above_hull_meV_per_atom": 101, "magnetic_order": "none"}, "run_times": {"this_property": ["Our DFT code, r²SCAN single point with Bader charges (8 atoms, 1,008 k-points): 8 s on 16 vCPUs (AMD EPYC)."]}}